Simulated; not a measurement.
{"formula": "Sr3MgAl8", "space_group": "R3m", "property": "plasma frequency and Fermi velocity", "method": {"name": "r²SCAN", "program": "The DFT code and BoltzTraP2 26.3.1", "known_error": "In our tests on 28 metals, its plasma frequencies missed the measured ones by 13% in the median and were mostly too high, most of all in the magnets Fe and FeSn, at 1.7 and 2.6 times the measured."}, "notes": ["BoltzTraP2 interpolated the bands from 213 irreducible k-points. The sums over the Fermi surface are at 300 K, without spin–orbit coupling. The plasma frequency is Drude's, unscreened. All electrons are taken to have one mean free path λ, which isn't calculated. Correlations that make electrons heavier are left out."], "structure": {"cell": {"a": 5.751, "c": 28.091}, "sites": [["Sr", "3a", 0, 0, 0], ["Sr", "3a", 0, 0, 0.1259], ["Sr", "3a", 0, 0, 0.5034], ["Mg", "3a", 0, 0, 0.628], ["Al", "3a", 0, 0, 0.3144], ["Al", "3a", 0, 0, 0.8131], ["Al", "9b", 0.1667, 0.8333, 0.395], ["Al", "9b", 0.1671, 0.8329, 0.8989]], "relaxed_in": "r²SCAN", "starting_structure": "a calculated one from the Alexandria database"}, "values": {"plasma_frequency_eV": 5.03, "rms_fermi_velocity_1e5_m_per_s": 6.82, "resistivity_times_mean_free_path_1e-16_ohm_m2": 13.7, "lowest_plasma_frequency_eV": 4.63, "highest_plasma_frequency_eV": 5.22, "resistivity_times_mean_free_path_along_best_axis_1e-16_ohm_m2": 12.7, "resistivity_times_mean_free_path_along_worst_axis_1e-16_ohm_m2": 16.3}, "ground_state": {"method": "r²SCAN", "program": "dft", "energy_above_hull_meV_per_atom": 73, "magnetic_order": "none"}, "notes_on_the_results": {"notes": ["The plasma frequency is 5.22 eV in the ab plane and 4.63 along c, with a root mean square of 5.03. On their own k-mesh, these sums have 0.46 states per eV and atom at the Fermi level.", "The resistivity times λ is 12.7 × 10⁻¹⁶ Ω m² in the ab plane and 16.3 along c, with a harmonic mean of 13.7."]}, "run_times": {"this_property": ["r²SCAN single point with band energies (12 atoms, 196 k-points, bands at 35 k-points): 18 s on 4 vCPUs (AMD EPYC).", "r²SCAN single point with band energies, 4 runs (12 atoms, 196 k-points): from 11 s (bands at 98 k-points) to 20 s (bands at 320 k-points) on 16 vCPUs (AMD EPYC), summing to 59 s.", "BoltzTraP2, band interpolation and Boltzmann transport, 3 runs (12 atoms, 7 bands): from 7 s (98 irreducible k-points) to 8 s (213 irreducible k-points) on 4 vCPUs (AMD EPYC), summing to 23 s.", "Together these used 18 vCPU-minutes."]}}